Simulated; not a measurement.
{"series": "Responses to fields and strains: ZrO2 with 4 X on cation sites and 2 anion vacancies, in a cell of 32 formula units, with the dopants clustered on neighbouring sites, stress-free", "what_changes": "the element X", "about": "These values are gathered from the members' own records, and the series may have further members that aren't given here. A pair of members is compared in the methods that have both. The methods disagree on it if two put it in opposite orders, each by more than any stated margin, and it's otherwise too close to tell if one is within that margin. Signs are counted likewise. A percentage is null where the mean size is within the margin. Agreement between methods doesn't show that they're right.", "quantities": [{"quantity": "the polar phase's mean static permittivity", "methods_and_checks": ["DFT, for one domain at 0 K, from structures that the learned potential PET-MAD proposed. Each functional has its own relaxations. Against measurements, the static permittivity of stress-free cells in r²SCAN+rVV10 had errors of −31 to +145% (8 values) in HfO2 and its alloys and −11 to +27% (6 values) in ZrO2 and its alloys."], "members": [{"member": "Al", "r²SCAN+rVV10": 29.0, "r²SCAN": 28.9, "PBEsol": 28.8, "LDA": 27.4, "HSE06": 26.9}, {"member": "Y", "note": "In every method the polar cell lies 29 to 31% of the way from the pure phase to the tetragonal phase, so its piezoelectric constants can be far from an undistorted one's.", "r²SCAN+rVV10": 27.9, "r²SCAN": 28.9, "PBEsol": 29.3, "LDA": 28.0, "HSE06": 27.8}, {"member": "La", "note": "In every method the polar cell lies 32 to 37% of the way from the pure phase to the tetragonal phase, so its piezoelectric constants can be far from an undistorted one's. In HSE06 the polar cell would deform if it were wholly free, so its permittivity is only that of a held cell.", "r²SCAN+rVV10": 37.2, "r²SCAN": 37.6, "PBEsol": 37.2}]}, {"quantity": "the polar phase's e33, in C/m²", "methods_and_checks": ["DFT, for one domain at 0 K, from structures that the learned potential PET-MAD proposed. Each functional has its own relaxations. Signs are for an axis along the polarisation, as counted from the fluorite structure. This quantity wasn't checked against measurements in HfO2 or ZrO2."], "members": [{"member": "Al", "r²SCAN": -2.1, "PBEsol": -2.26, "LDA": -2.5, "HSE06": -1.88}, {"member": "Y", "note": "In every method the polar cell lies 29 to 31% of the way from the pure phase to the tetragonal phase, so its piezoelectric constants can be far from an undistorted one's.", "r²SCAN": -0.05, "PBEsol": -0.14, "LDA": -0.22, "HSE06": 0.0}, {"member": "La", "note": "In every method the polar cell lies 32 to 37% of the way from the pure phase to the tetragonal phase, so its piezoelectric constants can be far from an undistorted one's. In HSE06 the polar cell would deform if it were wholly free.", "r²SCAN": 1.32, "PBEsol": 1.03}]}, {"quantity": "the polar phase's d33 with its plane clamped, in pm/V", "methods_and_checks": ["DFT, for one domain at 0 K, from structures that the learned potential PET-MAD proposed. Each functional has its own relaxations. Signs are for an axis along the polarisation, as counted from the fluorite structure. This quantity wasn't checked against measurements in HfO2 or ZrO2."], "members": [{"member": "Al", "note": "Its own record lists a doubt. The polar phase's softest strain has a modulus of 34 GPa in r²SCAN+rVV10, 25 GPa in r²SCAN, 42 GPa in PBEsol, 50 GPa in LDA and 23 GPa in HSE06, so the constants d that involve it are uncertain.", "r²SCAN": -8.97, "PBEsol": -7.21, "LDA": -7.31, "HSE06": -8.08}, {"member": "Y", "note": "In every method the polar cell lies 29 to 31% of the way from the pure phase to the tetragonal phase, so its piezoelectric constants can be far from an undistorted one's.", "r²SCAN": -0.05, "PBEsol": -0.3, "LDA": -0.5, "HSE06": 0.05}, {"member": "La", "note": "In every method the polar cell lies 32 to 37% of the way from the pure phase to the tetragonal phase, so its piezoelectric constants can be far from an undistorted one's. In HSE06 the polar cell would deform if it were wholly free. The polar phase's softest strain has a modulus of 22 GPa in r²SCAN+rVV10, 2 GPa in r²SCAN and 45 GPa in PBEsol, so the constants d that involve it are uncertain.", "r²SCAN": 15.98, "PBEsol": 3.72}]}, {"quantity": "the tetragonal phase's mean static permittivity", "methods_and_checks": ["DFT, for one domain at 0 K, from structures that the learned potential PET-MAD proposed. Each functional has its own relaxations. Against measurements, the static permittivity of stress-free cells in r²SCAN+rVV10 had errors of −31 to +145% (8 values) in HfO2 and its alloys and −11 to +27% (6 values) in ZrO2 and its alloys."], "members": [{"member": "Al", "note": "In r²SCAN, PBEsol, LDA and HSE06 the tetragonal cell has distorted with the cell's own period, and only 57 to 76% of the Hf and Zr that could have eight bonds keep them. That can halve its permittivity.", "r²SCAN+rVV10": 35.4, "r²SCAN": 36.9, "PBEsol": 30.8, "LDA": 31.5, "HSE06": 31.5}, {"member": "Y", "r²SCAN+rVV10": 41.7, "r²SCAN": 54.9, "PBEsol": 47.0, "LDA": 35.7, "HSE06": 53.8}, {"member": "La", "note": "In r²SCAN+rVV10, r²SCAN, PBEsol and HSE06 the tetragonal cell has distorted with the cell's own period, and only 38 to 52% of the Hf and Zr that could have eight bonds keep them. That can halve its permittivity. The other methods are in a less distorted form. The tetragonal phase's atoms moved further after its cell was relaxed, which leaves a stress of 1.2 GPa in r²SCAN+rVV10 and 1.2 GPa in PBEsol.", "r²SCAN+rVV10": 32.4, "r²SCAN": 35.4, "PBEsol": 34.1, "LDA": 42.9, "HSE06": 33.4}], "agreement": {"margin": 0.4, "all methods": {"on_each_member's_sign": {"agree": 3, "disagree": 0}, "on_each_pair's_order": {"agree": 1, "disagree": 2}}, "r²SCAN against r²SCAN+rVV10": {"on_each_member's_sign": {"agree": 3, "disagree": 0}, "on_each_pair's_order": {"agree": 3, "disagree": 0}, "mean_difference": 5.9, "mean_absolute_difference_as_percent_of_the_mean_size": 16.2, "mean_absolute_difference_in_changes_between_members_as_percent_of_their_mean_size": 125.8}, "PBEsol against r²SCAN+rVV10": {"on_each_member's_sign": {"agree": 3, "disagree": 0}, "on_each_pair's_order": {"agree": 2, "disagree": 1}, "mean_difference": 0.8, "mean_absolute_difference_as_percent_of_the_mean_size": 10.6, "mean_absolute_difference_in_changes_between_members_as_percent_of_their_mean_size": 106.5}, "LDA against r²SCAN+rVV10": {"on_each_member's_sign": {"agree": 3, "disagree": 0}, "on_each_pair's_order": {"agree": 1, "disagree": 2}, "mean_difference": 0.2, "mean_absolute_difference_as_percent_of_the_mean_size": 18.6, "mean_absolute_difference_in_changes_between_members_as_percent_of_their_mean_size": 177.4}, "HSE06 against r²SCAN+rVV10": {"on_each_member's_sign": {"agree": 3, "disagree": 0}, "on_each_pair's_order": {"agree": 2, "disagree": 1}, "mean_difference": 3.07, "mean_absolute_difference_as_percent_of_the_mean_size": 15.5, "mean_absolute_difference_in_changes_between_members_as_percent_of_their_mean_size": 172.0}}}, {"quantity": "the monoclinic phase's mean static permittivity", "methods_and_checks": ["DFT, for one domain at 0 K, from structures that the learned potential PET-MAD proposed. Each functional has its own relaxations. Against measurements, the static permittivity of stress-free cells in r²SCAN+rVV10 had errors of −31 to +145% (8 values) in HfO2 and its alloys and −11 to +27% (6 values) in ZrO2 and its alloys."], "members": [{"member": "Al", "r²SCAN+rVV10": 18.8, "r²SCAN": 19.6, "PBEsol": 19.4, "LDA": 18.3, "HSE06": 19.5}, {"member": "Y", "r²SCAN+rVV10": 18.9, "r²SCAN": 19.4, "PBEsol": 19.7, "LDA": 18.6, "HSE06": 18.7}, {"member": "La", "note": "Its own record lists a doubt. Of two searches for the stress-free monoclinic phase, before any neutral vacancy was added, the less distorted cell was kept, which lay 17% of the way to another phase or variant. The other, at 31%, was 3 meV per formula unit lower in r²SCAN+rVV10.", "r²SCAN+rVV10": 25.6, "r²SCAN": 24.8, "PBEsol": 24.4, "LDA": 22.0, "HSE06": 23.0}], "agreement": {"margin": 0.2, "all methods": {"on_each_member's_sign": {"agree": 3, "disagree": 0}, "on_each_pair's_order": {"agree": 2, "disagree": 1}}, "r²SCAN against r²SCAN+rVV10": {"on_each_member's_sign": {"agree": 3, "disagree": 0}, "on_each_pair's_order": {"agree": 2, "disagree": 0, "too_close_to_tell": 1}, "mean_difference": 0.167, "mean_absolute_difference_as_percent_of_the_mean_size": 3.3, "mean_absolute_difference_in_changes_between_members_as_percent_of_their_mean_size": 23.5}, "PBEsol against r²SCAN+rVV10": {"on_each_member's_sign": {"agree": 3, "disagree": 0}, "on_each_pair's_order": {"agree": 2, "disagree": 0, "too_close_to_tell": 1}, "mean_difference": 0.0667, "mean_absolute_difference_as_percent_of_the_mean_size": 4.1, "mean_absolute_difference_in_changes_between_members_as_percent_of_their_mean_size": 29.4}, "LDA against r²SCAN+rVV10": {"on_each_member's_sign": {"agree": 3, "disagree": 0}, "on_each_pair's_order": {"agree": 2, "disagree": 0, "too_close_to_tell": 1}, "mean_difference": -1.47, "mean_absolute_difference_as_percent_of_the_mean_size": 7.0, "mean_absolute_difference_in_changes_between_members_as_percent_of_their_mean_size": 48.5}, "HSE06 against r²SCAN+rVV10": {"on_each_member's_sign": {"agree": 3, "disagree": 0}, "on_each_pair's_order": {"agree": 2, "disagree": 0, "too_close_to_tell": 1}, "mean_difference": -0.7, "mean_absolute_difference_as_percent_of_the_mean_size": 5.5, "mean_absolute_difference_in_changes_between_members_as_percent_of_their_mean_size": 48.5}}}]}